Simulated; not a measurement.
{"formula": "SrLaAg10", "space_group": "Pmmm", "property": "optical response and colour of a metal", "method": {"name": "r²SCAN", "program": "dft", "known_error": "In our tests on 21 metals, its reflectance near 633 nm missed the measured one by 4 percentage points in the median, but by 19 to 28 in copper, TiN and AuAl₂, and in an earlier test by 38 in VN."}, "notes": ["The spectrum is that of independent particles, without local fields or spin–orbit coupling. The free electrons' damping isn't calculated, but taken as 0.1 eV. The transitions between bands are smeared by 0.1 eV, and their lifetimes, which would smooth peaks and dips, are left out.", "A reflectance is a flat surface's at normal incidence, and the colour is that of its mirror reflection in daylight. They and ε are means over polarisations. The film is free-standing and has that mean ε, and the sunlight is AM1.5G. The sphere is far smaller than the wavelength, and a value for a range is a mean over photon energy.", "r²SCAN puts the filled d bands of Ag too high, so any transitions from them begin too low, in a true metal by some tenths of an eV. r²SCAN misplaces the f levels of La, so the transitions from or to them are unreliable.", "The lowest plasmon is taken as the first energy at which ε₁ rises through zero with an ε₂ under 2, or under 5 if that zero is sharp. The strongest peak of energy loss can lie far higher."], "values": {"unscreened_plasma_energy_of_free_electrons_eV": 4.63, "least_unscreened_plasma_energy_over_polarisations_eV": 3.42, "polarisation_of_plasmon_and_onset": "along a", "lowest_plasmon_eV": 7.94, "interband_onset_eV": null, "reflectance_percent": {"450 nm": 62, "550 nm": 72, "633 nm": 72, "650 nm": 73}, "permittivity_at_633_nm": {"ε1": -11, "ε2": 9.4}, "interband_ε2": {"0.5 eV": 91, "0.75 eV": 48, "1 eV": 27, "1.25 eV": 18, "1.5 eV": 12, "2 eV": 8.9, "3 eV": 3.4, "5 eV": 5.1}, "plasmonic_quality_−ε1/ε2_at_633_nm": 1.2, "colour_CIELAB": {"L*": 88, "a*": -2, "b*": 8, "C*": 8}, "sunlight_absorbed_by_an_opaque_piece_percent": 26, "daylight_through_a_10_nm_film_percent": 44, "width_of_hyperbolic_range_eV": 0.0, "absorption_of_a_small_sphere_in_water_um2_per_um3": {"400 to 700 nm": 44, "700 to 1350 nm": 4.0}, "mean_interband_ε2_from_800_to_2500_nm": 34}, "structure": {"cell": {"a": 4.628, "b": 5.669, "c": 9.796}, "sites": [["Sr", "1a", 0, 0, 0], ["La", "1g", 0, 0.5, 0.5], ["Ag", "1d", 0.5, 0, 0.5], ["Ag", "1f", 0.5, 0.5, 0], ["Ag", "2q", 0, 0, 0.3352], ["Ag", "2r", 0, 0.5, 0.1684], ["Ag", "4v", 0.5, 0.2528, 0.2535]], "relaxed_in": "r²SCAN", "starting_structure": "a calculated one from the Alexandria database"}, "ground_state": {"method": "r²SCAN", "program": "dft", "energy_above_hull_meV_per_atom": 20, "magnetic_order": "none"}, "notes_on_the_results": {"notes": ["The free electrons' plasma energy is 4.63 eV (6.3 along a, 3.4 along b and 3.7 along c). The plasmon is given for light polarised along a, where the crystal conducts best. That polarisation's ε₁ first rises through zero at 3.34 eV, but with an ε₂ of 2.5 that is too damped to count as a plasmon. With such a loss a zero counts only if its width is under a fifth of its energy, and this one's width is 0.73 eV. The lowest zero that is sharp, or has little loss, is the plasmon at 7.94 eV. By axis, the lowest plasmons are: 7.94 eV (a zero at 3.34 eV is too damped) along a, none under 8 eV (a zero at 3.41 eV is too damped) along b and none under 8 eV (a zero at 3.56 eV is too damped) along c.", "Up to 8 eV, the mean ε₂ of the transitions between bands has a local peak of 5.1 at 4.6 eV. For light polarised along a, the ε₂ of the transitions between bands is already over 1 at 0.3 eV, the lowest energy that is looked at, so no onset is given. A clear window, in which it stays under 1 just above the plasmon, is looked for only where the plasmon lies under 5 eV.", "At 633 nm, by axis, ε is −14 + 5.5i along a, −9.5 + 11i along b and −10 + 12i along c. Depending on the polarisation, it reflects 84% along a, 66% along b and 67% along c, a contrast of 18 points.", "Between 0.5 and 5 eV, a small sphere of it in water absorbs with its most prominent peak at 2.99 eV, where its cross-section for each volume is 104 μm² per μm³ and ε is −3.2 + 1.8i for the polarisation that absorbs most. The sphere's plasmon needs ε₁ near −3.5 and a small ε₂.", "From 3.91 eV to 4.31 eV, ε₁ is negative for one polarisation and positive for another, and that is the widest of several such stretches. But to count as hyperbolic it has to be larger in size than ε₂ in both, and no such range is 0.05 eV wide. Within that stretch it comes nearest at 4.21 eV, where ε is −0.24 + 4.1i along a, 0.31 + 5.1i along b and 0.15 + 5.0i along c."]}, "run_times": {"this_property": ["r²SCAN single point with independent-particle optics (12 atoms, 252 k-points, 126-point k-mesh for the optics, 198 bands, k·p interpolation between the k-points): 4.4 min on 4 vCPUs (Intel Xeon)."]}}